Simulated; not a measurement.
{"formula": "Mg2Ir5CuB2", "space_group": "P4/mbm", "property": "optical response and colour of a metal", "method": {"name": "r²SCAN", "program": "dft", "known_error": "In our tests on 21 metals, its reflectance near 633 nm missed the measured one by 4 percentage points in the median, but by 19 to 28 in copper, TiN and AuAl₂, and in an earlier test by 38 in VN."}, "notes": ["The spectrum is that of independent particles, without local fields or spin–orbit coupling. The free electrons' damping isn't calculated, but taken as 0.1 eV. The transitions between bands are smeared by 0.1 eV, and their lifetimes, which would smooth peaks and dips, are left out.", "A reflectance is a flat surface's at normal incidence, and the colour is that of its mirror reflection in daylight. They and ε are means over polarisations. The film is free-standing and has that mean ε, and the sunlight is AM1.5G. The sphere is far smaller than the wavelength, and a value for a range is a mean over photon energy.", "The lowest plasmon is taken as the first energy at which ε₁ rises through zero with an ε₂ under 2, or under 5 if that zero is sharp. The strongest peak of energy loss can lie far higher. Over 8 eV ε₁ often grazes zero, so the plasmon can be many eV wide, and another zero could have counted. Its energy hasn't been tested against measurement."], "structure": {"cell": {"a": 9.352, "c": 2.909}, "sites": [["Mg", "4g", 0.1767, 0.6767, 0], ["Ir", "2c", 0, 0.5, 0.5], ["Ir", "8j", 0.0705, 0.2144, 0.5], ["Cu", "2a", 0, 0, 0], ["B", "4g", 0.3722, 0.8722, 0]], "relaxed_in": "r²SCAN", "starting_structure": "a calculated one from the Open Quantum Materials Database"}, "values": {"unscreened_plasma_energy_of_free_electrons_eV": 4.96, "least_unscreened_plasma_energy_over_polarisations_eV": 2.86, "polarisation_of_plasmon_and_onset": "along c", "lowest_plasmon_eV": 17.77, "interband_onset_eV": null, "reflectance_percent": {"450 nm": 46, "550 nm": 45, "633 nm": 52, "650 nm": 54}, "permittivity_at_633_nm": {"ε1": -2.9, "ε2": 14}, "interband_ε2": {"0.5 eV": 46, "0.75 eV": 31, "1 eV": 20, "1.25 eV": 26, "1.5 eV": 25, "2 eV": 14, "3 eV": 12, "5 eV": 8.3}, "plasmonic_quality_−ε1/ε2_at_633_nm": 0.2, "colour_CIELAB": {"L*": 74, "a*": 3, "b*": 1, "C*": 4}, "sunlight_absorbed_by_an_opaque_piece_percent": 41, "daylight_through_a_10_nm_film_percent": 32, "width_of_hyperbolic_range_eV": 0.0, "absorption_of_a_small_sphere_in_water_um2_per_um3": {"400 to 700 nm": 18, "700 to 1350 nm": 5.1}, "mean_interband_ε2_from_800_to_2500_nm": 28}, "ground_state": {"method": "r²SCAN", "program": "dft", "energy_above_hull_meV_per_atom": 0, "magnetic_order": "none"}, "notes_on_the_results": {"notes": ["The DFT code found the electrons' ground state again for the spectrum, with its own PAW datasets, at the structure that an earlier build had relaxed. The spectrum's ε₁ includes, at each photon energy, the part from the empty bands above those that are summed, and from the atoms' cores where their datasets allow that.", "The free electrons' plasma energy is 4.96 eV (2.9 across c and 7.6 along c). The plasmon is given for light polarised along c, where the crystal conducts best. That polarisation's ε₁ first rises through zero at 2.05 eV, but with an ε₂ of 8.9 that is too damped to count as a plasmon. The lowest zero that is sharp, or has little loss, is the plasmon at 17.77 eV.", "For light polarised along c, the ε₂ of the transitions between bands is already over 1 at 0.3 eV, the lowest energy that is looked at, so no onset is given. A clear window, in which it stays under 1 just above the plasmon, is looked for only where the plasmon lies under 5 eV.", "At 633 nm, by axis, ε is −3.5 + 17i across c and −1.7 + 8.8i along c. Depending on the polarisation, it reflects 56% across c and 45% along c, a contrast of 11 points.", "The absorption of a small sphere of it in water has no strong, clear peak between 0.5 and 5 eV, but rises to 54 μm² per μm³ by 5 eV. The sphere's plasmon needs ε₁ near −3.5 and a small ε₂.", "From 4.75 eV to 6.62 eV, ε₁ is negative for one polarisation and positive for another, and that is the widest of several such stretches. But to count as hyperbolic it has to be larger in size than ε₂ in both, and no such range is 0.05 eV wide. Within that stretch it comes nearest at 5.20 eV, where ε is 0.96 + 7.9i across c and −1.3 + 8.5i along c.", "ε₁ only grazes zero at the plasmon of 17.77 eV, so a small change in ε₁ would remove that crossing. At energies just above the plasmon it stays under 0.05, and it turns negative again at 17.92 eV. Its widest positive stretch after that is from 23.61 eV to the spectrum's end, at 24.00 eV.", "The remaining notes are on the crystal's structure and ground state.", "Spin–orbit coupling takes the ground state's density of states at the Fermi level from 0.38 to 0.46 per eV per atom. The coupling's change in the states at the Fermi level is only rough, above all near a band's edge, since its tetrahedra aren't corrected for the bands' curvature."]}, "run_times": {"this_property": ["r²SCAN single point with independent-particle optics (20 atoms, 256 k-points, 135 empty bands, k·p interpolation between the k-points): 2.6 min on 16 vCPUs (Intel Xeon)."]}}